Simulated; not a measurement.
{"material": "amorphous Co₆₅B₂₀Si₁₅", "nominal_atomic_percent": {"B": 20.0, "Co": 65.0, "Si": 15.0}, "how_its_cells_were_made": "The learned potential PET-OMat-S 1.0 cooled 4 melts of about 100 atoms (starting temperature 2500 to 3000 K) at 70 to 82 K/ps, with its pressure corrected to DFT's, to 45% of their starting temperature, and then to 300 K in a few ps. VASP, in r²SCAN at one k-point, with collinear spin from a ferromagnetic start, then relaxed each glass's atoms and volume at 0 K. So fast a quench leaves more disorder than a real glass has, and the composition may really crystallise or unmix.", "cell": "Number 4 of 4. One cell's values scatter about the glass's.", "atoms_in_the_cell": {"B": 20, "Co": 66, "Si": 15}, "structure": {"method": "A learned potential's quench, relaxed in r²SCAN by VASP.", "cubic_cell_side_angstrom": 9.959, "positions_angstrom": {"B": [[7.06, 2.35, 8.52], [8.97, 0.28, 3.06], [7.12, 9.27, 5.82], [3.74, 3.66, 6.21], [5.63, 5.05, 0.54], [5.95, 3.38, 3.32], [8.5, 4.31, 0.64], [3.58, 7.06, 9.38], [7.72, 6.58, 8.68], [6.7, 1.68, 1.03], [8.61, 2.73, 1.4], [3.12, 9.17, 5.81], [5.29, 7.16, 6.79], [2.28, 8.23, 9.03], [8.53, 5.43, 7.46], [5.22, 4.61, 8.69], [1.03, 0.61, 3.9], [6.37, 8.31, 9.89], [2.29, 6.12, 6.44], [9.96, 9.54, 0.23]], "Co": [[4.33, 2.88, 4.41], [6.39, 7.25, 5.1], [3.71, 7.24, 5.35], [7.96, 5.15, 5.38], [1.35, 0.28, 5.84], [1.83, 6.26, 8.35], [1.72, 2.43, 4.8], [3.59, 3.22, 8.34], [2.77, 7.61, 1.18], [3.73, 0.68, 4.41], [0.16, 1.94, 7.03], [1.46, 8.01, 6.49], [0.46, 3.94, 1.22], [2.99, 9.92, 7.87], [6.93, 8.17, 7.5], [0.69, 9.48, 8.31], [2.86, 4.89, 4.8], [3.62, 7.78, 7.59], [2.15, 9.85, 0.24], [9.51, 7.33, 7.85], [9.05, 9.47, 6.63], [0.68, 9.67, 2.11], [5.52, 6.66, 8.97], [4.93, 1.9, 2.16], [8.97, 1.21, 4.98], [7.21, 4.42, 9.04], [3.26, 1.73, 6.44], [8.57, 0.77, 1.01], [6.96, 3.02, 5.06], [6.28, 9.55, 1.64], [6.56, 0.48, 9.37], [2.43, 1.24, 2.5], [4.44, 4.53, 2.31], [5.08, 9.29, 6.21], [3.7, 5.22, 9.91], [6.62, 5.35, 3.28], [1.75, 3.95, 6.85], [7.4, 6.24, 0.79], [0.6, 7.65, 0.1], [7.08, 1.12, 6.78], [0.92, 7.33, 2.52], [1.77, 1.86, 8.65], [0.02, 2.16, 2.92], [9.5, 5.42, 9.26], [9.95, 8.78, 4.35], [4.99, 8.72, 3.71], [7.41, 1.71, 2.95], [2.39, 8.88, 3.75], [8.74, 8.33, 1.83], [9.68, 3.49, 5.28], [4.0, 5.39, 7.22], [2.87, 3.07, 0.77], [5.65, 3.33, 7.14], [8.75, 6.55, 3.63], [0.64, 4.88, 3.51], [8.28, 8.55, 9.47], [0.26, 5.71, 6.17], [6.8, 3.73, 1.53], [5.06, 7.06, 1.35], [9.27, 2.83, 9.3], [7.52, 9.27, 3.93], [6.54, 5.64, 7.08], [5.31, 4.91, 5.17], [4.47, 8.92, 9.69], [5.46, 2.82, 9.73], [8.25, 3.38, 7.13]], "Si": [[6.78, 7.56, 2.75], [3.93, 1.21, 0.04], [6.01, 0.91, 4.63], [0.81, 1.69, 0.77], [2.22, 5.45, 1.74], [2.43, 3.43, 2.95], [8.65, 0.78, 8.56], [9.54, 5.99, 1.51], [8.54, 7.47, 5.74], [1.52, 6.8, 4.53], [8.42, 3.88, 3.3], [3.88, 9.53, 1.95], [1.54, 4.17, 9.19], [4.5, 6.43, 3.5], [5.07, 1.13, 7.82]]}}, "density": {"method": "The volume that VASP's r²SCAN gave after the learned potential's quench.", "known_error": "Against 31 measured amorphous metals it was 3% high on average, and its root-mean-square error in a change was 9%.", "g_per_cm3": 7.61}}